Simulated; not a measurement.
{"title": "Selective deposition: binding and first reactions of ethanedithiol [1,2-ethanedithiol] on amorphous Al₂O₃ with 7.2 OH per nm²", "notation": "A star marks what is bound to the surface.", "series": [{"series": "Selective deposition: ethanedithiol [1,2-ethanedithiol] on each surface", "what_changes": "the surface"}, {"series": "Selective deposition: each inhibitor on amorphous Al₂O₃ with 7.2 OH per nm²", "what_changes": "the inhibitor"}], "method": {"slab": "The slab was cut from a glass that the learned potential PET-MAD-S 1.6 quenched from the melt, and that r²SCAN+rVV10 relaxed to zero stress. Its lower part is held, and carries three split water molecules. That potential placed the water, and annealed the slab, and r²SCAN+rVV10 then chose among several forms. For this record DFT relaxed all but the 52 held atoms of the slab's 111 (Al₃₆H₁₄O₆₁), in a periodic cell of 10.36 by 10.70 Å at 90° (1.11 nm²) that is 30 Å high.", "dft": "Plane-wave PAW DFT, with a cutoff of 540 eV (around which the plane waves fade out), the Γ point alone, Gaussian smearing of 0.01 eV and a dipole correction. Each gas is one molecule in a box, at the same cutoff. Structures were converged on r²SCAN+rVV10's own forces, to 0.03 eV/Å unless a doubt says otherwise, by our optimiser, in which a learned potential only chooses the next point. Each energy is then a single point with a search for lower electronic states, magnetic ones included. The values in HSE06-D3(BJ), optB88-vdW, rev-vdW-DF2 and ωB97M-V are such single points on r²SCAN+rVV10's structures, and not those methods' own minima or saddles.", "search_for_poses": "Poses of the whole molecule were proposed by the learned potential PET-MAD-S 1.6.0 and another learned potential, from 240 starts and by brief heating. DFT relaxed 6 of the lowest. The bound state is the lowest that stayed whole, of those and of the reactions' own starts, and a lower one may exist.", "search_for_reactions": "The sorts of reaction were chosen by rule, from the molecule's groups and the face's sites. Each was searched with the potential PET-MAD (PET-MAD-S 1.6, learned from r²SCAN without spin), with D3(BJ) added, from many docked starts at a few sites of each kind and from the lowest poses, by climbing from half-made bonds and by driving them. A second search with a learned potential proposed further paths. DFT followed the likeliest paths of the likeliest sorts, going by their tops and by how firmly their products are held. A product is its own path's, and a lower one may lie at another site. A saddle has a negative curvature in DFT, and was followed down on both sides. No barrier was searched for between the gas, the bound state and a path's own start. A lower path, or another reaction altogether, may exist.", "warnings": "The optimiser's points go through the program's interface for dynamics, which can warn of a trajectory's energy whenever the search jumps to an unrelated structure. A real change of electronic state at a given structure shows against its single point, and is then listed as a doubt.", "states": "All of these are r²SCAN+rVV10's, unless a key names another method. An atom's number is its place in the cell, and a bonded neighbour is any atom within about 1.3 times the sum of the covalent radii, which at a saddle can be a mere contact. Energies count from the surface before the step, with any arriving gas far away. An imaginary wavenumber is from DFT's curvature along a direction that the optimiser's model gave, so its size is a lower limit. A slab's gap and edges are those of the whole thin slab at its k-points, surface states and underside included, so they aren't the material's own. Where a molecule has no bound empty level, its LUMO is a state of its box. The dipole is the whole cell's, and is positive where its positive end is on top. Lists of vibrations hold the other atoms still, and so can give a smaller imaginary one. Positions are those of the molecule and the atoms that hold it, with the vacuum along +z."}, "known_errors": ["This method's transition states missed our check against measurements: r²SCAN+rVV10 put 18 of 19, mostly of small molecules on silicon and metals, lower against the gas than experiments do, and was off by 0.38 eV on average (76% of their mean size, or 3.7 decades in a rate at 250 °C), and rev-vdW-DF2 by 0.30 eV (59%). A second check judged r²SCAN+rVV10's mean errors by pass marks that we fixed beforehand. Its measurements are mostly of small molecules, and its desorptions mostly of weakly bound ones, near 200 K. The 55 free-energy barriers to desorption from metals were 22% off, mostly too high, which passes, but is no better than guessing one value for all (rev-vdW-DF2 was 30% off, mostly too low, and misses). Without Au and Ag r²SCAN+rVV10's error is 32%, which would miss. The 31 on bare oxides and graphite were 18% off, which passes (rev-vdW-DF2 was 29% off, and misses). The 20 prefactors of desorption were 1.5 decades off, mostly too high, which only just passes, but is no better than guessing one value for all. The 16 free-energy barriers to a first reaction on metals were 26% off, mostly too low, which misses (rev-vdW-DF2 was 26% off, mostly too low, and misses). The 14 free-energy barriers to a layer's decomposition on metals were 51% off, mostly too high, which misses, and is no better than guessing one value for all (rev-vdW-DF2 was 50% off, and misses). The worst was four times too high, in a perfect layer that left its fragments no free site, and 3 more layers gave no value. The 10 chances that a precursor reacts at a collision were 4.2 decades off, too high in 8, which misses, and is no better than guessing one value for all (rev-vdW-DF2 was 4.0 decades off, too high in 8, and misses). About half of those references are our estimates from the dose that saturates a face, whereas the calculation is for its best site. The 12 chances that H₂ or CH₄ reacts at a collision with a metal were 1.6 decades off, too high in 12, which passes (rev-vdW-DF2 was 1.0 decades off, too high in 10, and passes). The 43 full layers' densities were 27% off, which misses. On metals the outcome was right for 42 of 43 molecules that react on heating, and 18 of 27 that leave whole, which misses. Another 5 of its slowest cases hadn't ended. No rate was checked for a precursor of Mo, Ru or Hf, on a native oxide, or for any precursor on a layer.", "In r²SCAN+rVV10, 39 bound states moved by 0.02 eV on average (1% of the binding), and by 0.2 eV at most. The tops of 34 fastest reactions moved by 0.11 eV (11% of the barrier): four were lower by 0.1 to 0.5 eV, and three were higher, the worst by 0.8 and 1.2 eV. Once a slower reaction's top fell by 0.5 eV, which made it the fastest. Both searches share their potentials and their rules for sites, so they can miss the same path.", "Outside the rates, energies are electronic ones, extrapolated to no smearing, with no zero-point, thermal or entropy terms and no spin–orbit coupling. They hold for this slab and coverage, and the slab's size wasn't varied for this case.", "The face is one ideal slab, without steps, defects or impurities other than any that its description names, and it carries one such molecule in each cell.", "These are calculated steps on ideal slabs, and no forecast of whether or where a film grows, even where the methods agree. A rule that we built on such steps called 22 of 50 published cases of selective deposition rightly (44%), where always saying “no selectivity” gets 25.", "The Al₂O₃ slab isn't in its lowest form. The values here count from the slab as it was prepared, unless they say otherwise."], "doubts": ["This is one patch of 1.1 nm² of one glass, whose sites differ from each other and from other patches'."], "binding": {"value": {"quantity": "adsorption energy, which is negative where it binds. With its sign turned it's the barrier to desorption, if none lies in the way of adsorption", "eV": {"r²SCAN+rVV10": -1.06, "HSE06-D3(BJ)": -1.11, "optB88-vdW": -1.11, "rev-vdW-DF2": -0.99, "ωB97M-V": -0.97}, "agreement": "The slab's 5 methods with dispersion agree on the sign, and span 0.14 eV, or 13% of r²SCAN+rVV10's value."}, "relaxed_poses_above_the_lowest_in_r²SCAN+rVV10_eV": "0.00, 0.02, 0.05, 0.05, 0.12, 0.13. These are the relaxations' own energies, before any search for a lower magnetic state.", "held_by": "1 bond between its S and the face's Al and 1 hydrogen bond between its H and the face's O", "shortest_distances_Å": {"its S to the face's Al": 2.54, "its H to the face's O": 1.81}, "states": {"the surface alone": {"bonded_neighbours_Å": {"Al89": "O90 1.82, O81 1.85, O71 1.85, O56 1.88, O78 1.93", "O106": "H107 0.96, Al75 1.71"}, "bader_charges_e": {"Al89": 2.59, "O106": -1.44}, "gap_eV": {"r²SCAN+rVV10": 4.59, "HSE06-D3(BJ)": 5.68}, "band_edges_from_the_vacuum_eV": {"r²SCAN+rVV10": {"highest_filled": -6.72, "lowest_empty": -2.14}, "HSE06-D3(BJ)": {"highest_filled": -7.6, "lowest_empty": -1.92}}, "dipole_e_Å": -0.24}, "the free molecule": {"bonded_neighbours_Å": {"S112": "H116 1.34, C113 1.82", "H121": "S115 1.34"}, "bader_charges_e": {"S112": 0.0, "H121": -0.04}, "homo_lumo_gap_eV": {"r²SCAN+rVV10": 5.4, "HSE06-D3(BJ)": 5.88}}, "the bound molecule": {"bonded_neighbours_Å": {"Al89": "O90 1.84, O71 1.87, O81 1.88, O78 1.96, O56 2.05, S112 2.54", "O106": "H107 0.96, Al75 1.74", "S112": "H116 1.35, C113 1.82, Al89 2.54", "H121": "S115 1.37"}, "bader_charges_e": {"Al89": 2.58, "O106": -1.41, "S112": -0.14, "H121": 0.16, "sum over the atoms from the gas": -0.01}, "gap_eV": {"r²SCAN+rVV10": 4.15, "HSE06-D3(BJ)": 4.92}, "dipole_e_Å": -0.09}}, "vibrations": {"method": "r²SCAN+rVV10, harmonic, with imaginary wavenumbers written as negative", "moving_atoms": "C2H7OS2", "zero_point_energy_less_the_reactants_eV": 0.06, "wavenumbers_per_cm": [3878, 3109, 3098, 3047, 3037, 2550, 2313, 1464, 1458, 1317, 1291, 1213, 1150, 1073, 978, 940, 909, 784, 741, 679, 649, 620, 565, 526, 405, 317, 279, 232, 188, 174, 147, 127, 86, 74, 56, 33]}, "positions_Å": "O56 8.60 5.93 13.54; O71 8.93 6.79 15.95; Al75 9.22 2.49 15.83; O78 6.48 7.16 14.83; O81 6.04 4.70 14.89; Al89 7.61 5.63 15.31; O90 8.66 4.13 15.41; O106 10.25 2.43 17.24; H107 11.09 2.89 17.24; S112 6.50 5.65 17.59; C113 7.71 6.14 18.86; C114 8.88 5.17 18.95; S115 8.35 3.51 19.50; H116 6.58 4.33 17.88; H117 7.19 6.22 19.81; H118 8.06 7.13 18.56; H119 9.36 5.07 17.97; H120 9.60 5.57 19.67; H121 9.23 2.85 18.67"}, "reactions": [{"sort": "condensation of its S–H with the face's O–H group", "equation": "OH* + ethanedithiol → C₂H₅S₂* + H₂O", "reacting_bonds": {"where_the_path's_search_began": "in place of an OH bonded to one Al", "bonds_to_form": ["H121–O106", "Al75–S115"], "bonds_to_break": ["S115–H121"], "bonds_free_to_break_or_stay": ["Al75–O106"]}, "outcome": "One saddle was found on the path.", "values": [{"quantity": "barrier, from the bound molecule to the highest saddle", "eV": {"r²SCAN+rVV10": 0.52, "HSE06-D3(BJ)": 0.51, "optB88-vdW": 0.58, "rev-vdW-DF2": 0.53, "ωB97M-V": 0.58}, "agreement": "The slab's 5 methods with dispersion span 0.07 eV, or 13% of r²SCAN+rVV10's value."}, {"quantity": "energy of the highest saddle, from the reactants apart", "eV": {"r²SCAN+rVV10": -0.54, "HSE06-D3(BJ)": -0.6, "optB88-vdW": -0.53, "rev-vdW-DF2": -0.46, "ωB97M-V": -0.4}, "agreement": "The slab's 5 methods with dispersion agree on the sign, and span 0.20 eV, or 37% of r²SCAN+rVV10's value."}, {"quantity": "reaction energy with all the products on the surface, from the reactants apart", "eV": {"r²SCAN+rVV10": -0.81, "HSE06-D3(BJ)": -0.87, "optB88-vdW": -0.78, "rev-vdW-DF2": -0.67, "ωB97M-V": -0.76}, "agreement": "The slab's 5 methods with dispersion agree on the sign, and span 0.20 eV, or 25% of r²SCAN+rVV10's value."}, {"quantity": "reaction energy with the by-product in the gas, from the reactants apart", "eV": {"r²SCAN+rVV10": -0.2, "HSE06-D3(BJ)": -0.39, "optB88-vdW": -0.22, "rev-vdW-DF2": -0.15, "ωB97M-V": -0.22}, "agreement": "The slab's 5 methods with dispersion agree on the sign, and span 0.24 eV, or 120% of r²SCAN+rVV10's value."}, {"quantity": "desorption energy of the by-product, which includes the surface's relaxation afterwards, with no barrier searched for", "eV": {"r²SCAN+rVV10": 0.61, "HSE06-D3(BJ)": 0.48, "optB88-vdW": 0.55, "rev-vdW-DF2": 0.52, "ωB97M-V": 0.54}, "agreement": "The slab's 5 methods with dispersion agree on the sign, and span 0.13 eV, or 21% of r²SCAN+rVV10's value."}], "states": [{"state": "the path's start", "is": "a minimum", "energy_eV": -1.06, "lengths_Å": {"Al75–S115": 3.89, "S115–H121": 1.37, "Al75–O106": 1.74}, "bonded_neighbours_Å": {"Al75": "O106 1.74, O90 1.78, O77 1.86, O100 1.89, O79 2.08", "O106": "H107 0.96, Al75 1.74", "S115": "H121 1.37, C114 1.83", "H121": "S115 1.37"}, "bader_charges_e": {"Al75": 2.59, "O106": -1.41, "S115": -0.18, "H121": 0.16, "sum over the atoms from the gas": -0.01}, "gap_eV": {"r²SCAN+rVV10": 4.13, "HSE06-D3(BJ)": 4.9}, "dipole_e_Å": -0.09, "other_bonds_since_the_reactants": "Al89–S112 formed"}, {"state": "the saddle", "is": "a saddle", "energy_eV": -0.54, "lengths_Å": {"H121–O106": 1.05, "Al75–S115": 2.9, "S115–H121": 1.9, "Al75–O106": 1.88}, "angles_deg": {"S115–H121–O106": 144, "Al75–O106–H121": 96, "H121–S115–Al75": 51, "O106–Al75–S115": 68}, "imaginary_wavenumber_per_cm": 150, "bonded_neighbours_Å": {"Al75": "O90 1.76, O100 1.85, O77 1.86, O106 1.88, O79 2.40", "O106": "H107 0.97, H121 1.05, Al75 1.88", "S115": "C114 1.83", "H121": "O106 1.05"}, "bader_charges_e": {"Al75": 2.58, "O106": -1.34, "S115": -0.62, "H121": 0.58}, "gap_eV": {"r²SCAN+rVV10": 3.46, "HSE06-D3(BJ)": 4.17}, "dipole_e_Å": -0.19, "other_bonds_since_the_reactants": "Al89–S112 formed"}, {"state": "the path's end", "is": "a minimum", "energy_eV": -0.81, "lengths_Å": {"H121–O106": 0.97, "Al75–S115": 2.35, "S115–H121": 2.5, "Al75–O106": 2.02}, "bonded_neighbours_Å": {"Al75": "O90 1.77, O77 1.90, O100 1.91, O106 2.02, S115 2.35", "O106": "H121 0.97, H107 1.00, Al75 2.02", "S115": "C114 1.83, Al75 2.35", "H121": "O106 0.97"}, "bader_charges_e": {"Al75": 2.56, "O106": -1.32, "S115": -0.74, "H121": 0.61}, "gap_eV": {"r²SCAN+rVV10": 3.96, "HSE06-D3(BJ)": 4.68}, "dipole_e_Å": 0.04, "other_bonds_since_the_reactants": "Al89–S112 formed, and Al75–O79 parted"}, {"state": "the surface after the step", "is": "a minimum", "lengths_Å": {"Al75–S115": 2.24}, "bonded_neighbours_Å": {"Al75": "O90 1.77, O77 1.85, O100 1.89, O79 2.19, S115 2.24", "S115": "C114 1.83, Al75 2.24"}, "bader_charges_e": {"Al75": 2.54, "S115": -0.79}, "gap_eV": {"r²SCAN+rVV10": 3.59, "HSE06-D3(BJ)": 4.33}, "band_edges_from_the_vacuum_eV": {"r²SCAN+rVV10": {"highest_filled": -5.55, "lowest_empty": -1.95}, "HSE06-D3(BJ)": {"highest_filled": -6.05, "lowest_empty": -1.73}}, "dipole_e_Å": -0.13, "other_bonds_since_the_reactants": "Al89–S112 formed"}, {"state": "the leaving gas", "is": "a molecule of H₂O", "lengths_Å": {"H121–O106": 0.96}, "bonded_neighbours_Å": {"O106": "H121 0.96, H107 0.96", "H121": "O106 0.96"}, "bader_charges_e": {"O106": -1.13, "H121": 0.57}, "homo_lumo_gap_eV": {"r²SCAN+rVV10": 7.22, "HSE06-D3(BJ)": 7.97}}], "vibrations_at_its_top": {"method": "r²SCAN+rVV10, harmonic, with imaginary wavenumbers written as negative", "moving_atoms": "C2H8AlOS2", "zero_point_energy_less_the_reactants_eV": 0.1, "wavenumbers_per_cm": [3720, 3645, 3106, 3087, 3045, 3028, 2399, 2329, 1461, 1450, 1438, 1321, 1283, 1189, 1157, 999, 970, 916, 901, 810, 794, 776, 684, 654, 574, 550, 536, 497, 458, 428, 331, 304, 274, 241, 196, 161, 154, 137, 98, 78, 65, -103]}, "positions_Å": {"the saddle": "Al75 9.14 2.51 15.96; O77 9.44 0.97 14.96; O79 10.69 2.94 14.17; Al89 7.63 5.64 15.34; O90 8.70 4.12 15.41; O100 7.72 1.45 16.49; O106 10.78 2.50 16.88; H107 11.53 3.03 16.55; S112 6.65 5.52 17.63; C113 7.96 5.94 18.82; C114 9.19 5.06 18.65; S115 8.82 3.27 18.74; H116 6.91 4.18 17.77; H117 7.53 5.83 19.82; H118 8.20 6.99 18.65; H119 9.66 5.29 17.69; H120 9.89 5.30 19.46; H121 10.40 2.83 17.80", "the surface after the step": "Al75 9.09 2.50 15.82; O77 9.47 0.90 14.99; O79 10.66 2.92 14.36; Al89 7.63 5.63 15.29; O90 8.67 4.14 15.31; O100 7.51 1.51 16.17; S112 7.19 5.21 17.80; C113 8.81 5.29 18.64; C114 10.00 4.60 17.99; S115 9.88 2.77 17.90; H116 7.16 3.86 17.71; H117 8.64 4.91 19.65; H118 9.01 6.36 18.71; H119 10.19 5.01 17.00; H120 10.87 4.81 18.62"}}, {"sort": "scission of its S–H bond", "equation": "ethanedithiol → C₂H₅S₂* + H*, by S–H scission", "reacting_bonds": {"where_the_path's_search_began": "with the molecule's H brought to an O atom bonded to three Al, and its S to an Al atom bonded to five O, across the bond between those", "bonds_to_form": ["H116–O90", "S112–Al89"], "bonds_to_break": ["S112–H116"], "bonds_free_to_break_or_stay": ["O90–Al89"]}, "outcome": "One saddle was found on the path.", "values": [{"quantity": "barrier, from the bound molecule to the highest saddle", "eV": {"r²SCAN+rVV10": 0.69, "HSE06-D3(BJ)": 0.69, "optB88-vdW": 0.72, "rev-vdW-DF2": 0.67, "ωB97M-V": 0.8}, "agreement": "The slab's 5 methods with dispersion span 0.13 eV, or 19% of r²SCAN+rVV10's value."}, {"quantity": "energy of the highest saddle, from the reactants apart", "eV": {"r²SCAN+rVV10": -0.37, "HSE06-D3(BJ)": -0.42, "optB88-vdW": -0.39, "rev-vdW-DF2": -0.32, "ωB97M-V": -0.17}, "agreement": "The slab's 5 methods with dispersion agree on the sign, and span 0.25 eV, or 68% of r²SCAN+rVV10's value."}, {"quantity": "reaction energy with all the products on the surface, from the reactants apart", "eV": {"r²SCAN+rVV10": -0.82, "HSE06-D3(BJ)": -0.91, "optB88-vdW": -0.9, "rev-vdW-DF2": -0.79, "ωB97M-V": -0.8}, "agreement": "The slab's 5 methods with dispersion agree on the sign, and span 0.12 eV, or 15% of r²SCAN+rVV10's value."}], "states": [{"state": "the saddle", "is": "a saddle", "energy_eV": -0.37, "lengths_Å": {"H116–O90": 1.21, "S112–Al89": 2.42, "S112–H116": 1.68, "O90–Al89": 2.02}, "angles_deg": {"S112–H116–O90": 153, "Al89–O90–H116": 73, "H116–S112–Al89": 56, "O90–Al89–S112": 78}, "imaginary_wavenumber_per_cm": 728, "bonded_neighbours_Å": {"Al89": "O71 1.85, O81 1.86, O78 1.89, O90 2.02, O56 2.05, H116 2.02, S112 2.42", "O90": "H116 1.21, Al75 1.84, Al54 1.96, Al89 2.02", "S112": "H116 1.68, C113 1.83, Al89 2.42", "H116": "O90 1.21, S112 1.68, Al89 2.02"}, "bader_charges_e": {"Al89": 2.58, "O90": -1.59, "S112": -0.58, "H116": 0.45, "sum over the atoms from the gas": -0.07}, "gap_eV": {"r²SCAN+rVV10": 4.09, "HSE06-D3(BJ)": 4.84}, "dipole_e_Å": -0.32}, {"state": "the path's end", "is": "a minimum", "energy_eV": -0.82, "lengths_Å": {"H116–O90": 0.98, "S112–Al89": 2.26, "S112–H116": 3.33, "O90–Al89": 2.05}, "bonded_neighbours_Å": {"Al89": "O71 1.85, O81 1.86, O78 1.91, O90 2.05, S112 2.26", "O90": "H116 0.98, Al75 1.94, Al54 2.02, Al89 2.05", "S112": "C113 1.83, Al89 2.26", "H116": "O90 0.98"}, "bader_charges_e": {"Al89": 2.56, "O90": -1.51, "S112": -0.77, "H116": 0.62, "sum over the atoms from the gas": -0.13}, "gap_eV": {"r²SCAN+rVV10": 3.24, "HSE06-D3(BJ)": 3.97}, "dipole_e_Å": -0.38, "other_bonds_since_the_reactants": "O56–Al89 parted"}]}], "rates": {"about": "Rates are by transition-state theory, from each named method's energies on r²SCAN+rVV10's structures, with a value for each temperature. The spread is the range of the methods' logarithms. rev-vdW-DF2 and optB88-vdW are close kin, so their agreement shows little. Gases are ideal, with their translation, rigid rotation, symmetry number and spin. Calculated vibrations are r²SCAN+rVV10's harmonic ones, of the whole molecule and of the surface's light atoms that it engages. A small imaginary one counts as real, and any under 50 cm⁻¹ is raised to that. Estimated vibrations come from a rule of ours, which turns a gas's rigid motions into soft vibrations and is fitted to calculated ones, so their prefactors are only typical ones. On 919 calculated states, most of them outside that fit, it misses the free energy's thermal part by 12% on average (about 13-fold in a rate at 280 °C), and by far more with bulky ligands, so it's shifted to match a like calculated state where there is one. Every site is taken to cover 0.2 nm², to match the calculated one, to ignore its neighbours and to trap each molecule that strikes it while it's empty. Desorption follows from that by detailed balance. “At once” marks a constant over kT/h, about 10¹³ s⁻¹, where this theory fails and no spread is given. A reaction's rate is how fast an unreacted site is converted for good, if that were its only reaction. A product can fall back until its by-product leaves, or until a further step uses it up, which is assumed to take a second. Only the time that a site spends unreacted is counted, so a rate can exceed that step's. The rate includes the wait for a molecule, so it can't exceed the collisions, and methods that all reach that limit may still differ on the barrier. Tunnelling, other conformers and a weakly bound molecule's free gliding are left out, so the spread isn't the whole error. These are single steps on an ideal face, and not rates of growth.", "celsius": [150, 250, 350, 450], "gas_pressure_Pa": 10, "log10_collisions_with_a_site_per_second": [4.4, 4.4, 4.3, 4.3], "the_whole_molecule": {"vibrations": "calculated", "entropy_of_adsorption_J_per_mol_K_at_250_C_and_1_bar": -189, "desorption": {"log10_prefactor_per_second_at_250_C": 18.1, "arrhenius_activation_energy_eV_at_250_C": {"r²SCAN+rVV10": 0.95, "rev-vdW-DF2": 0.88, "optB88-vdW": 1.0, "HSE06-D3(BJ)": 1.01, "ωB97M-V": 0.87}, "log10_rate_constant_per_second": {"r²SCAN+rVV10": [6.7, 8.9, 10.3, 11.4], "rev-vdW-DF2": [7.5, 9.5, 10.9, 11.8], "optB88-vdW": [6.1, 8.4, 9.9, 11.0], "HSE06-D3(BJ)": [6.0, 8.3, 9.9, 11.0], "ωB97M-V": [7.7, 9.7, 11.0, 12.0], "spread": [1.7, 1.4, 1.1, 1.0]}}, "log10_share_of_sites_taken_if_it_did_not_react": {"r²SCAN+rVV10": [-2.2, -4.5, -6.0, -7.0], "rev-vdW-DF2": [-3.1, -5.2, -6.5, -7.5], "optB88-vdW": [-1.7, -4.0, -5.6, -6.7], "HSE06-D3(BJ)": [-1.6, -4.0, -5.5, -6.7], "ωB97M-V": [-3.3, -5.3, -6.7, -7.7], "spread": [1.7, 1.3, 1.2, 1.0]}}, "reactions": [{"equation": "OH* + ethanedithiol → C₂H₅S₂* + H₂O", "vibrations": "calculated", "over_its_transition_state_from_the_bound_molecule": {"log10_prefactor_per_second_at_250_C": 11.4, "arrhenius_activation_energy_eV_at_250_C": {"r²SCAN+rVV10": 0.53, "rev-vdW-DF2": 0.54, "optB88-vdW": 0.58, "HSE06-D3(BJ)": 0.52, "ωB97M-V": 0.58}, "log10_rate_constant_per_second": {"r²SCAN+rVV10": [5.1, 6.3, 7.1, 7.7], "rev-vdW-DF2": [5.0, 6.2, 7.0, 7.6], "optB88-vdW": [4.5, 5.8, 6.7, 7.3], "HSE06-D3(BJ)": [5.2, 6.4, 7.2, 7.8], "ωB97M-V": [4.4, 5.8, 6.7, 7.3], "spread": [0.8, 0.6, 0.5, 0.5]}}, "log10_reverse_rate_constant_per_second": {"r²SCAN+rVV10": [10.2, 10.6, 11.0, 11.2], "rev-vdW-DF2": [10.8, 11.1, 11.4, 11.5], "optB88-vdW": [10.5, 10.9, 11.1, 11.3], "HSE06-D3(BJ)": [10.2, 10.6, 10.9, 11.2], "ωB97M-V": [9.1, 9.7, 10.2, 10.5], "spread": [1.4, 1.2, 1.0]}, "desorption_of_its_by_product": {"log10_prefactor_per_second_at_250_C": 16.9, "arrhenius_activation_energy_eV_at_250_C": {"r²SCAN+rVV10": 0.52, "rev-vdW-DF2": 0.43, "optB88-vdW": 0.46, "ωB97M-V": 0.45}, "log10_rate_constant_per_second": {"r²SCAN+rVV10": [10.7, 11.9, 12.7, "at once"], "rev-vdW-DF2": [11.8, 12.8, "at once", "at once"], "optB88-vdW": [11.4, 12.5, "at once", "at once"], "HSE06-D3(BJ)": [12.3, "at once", "at once", "at once"], "ωB97M-V": [11.6, 12.6, "at once", "at once"], "spread": [1.6, null, null, null]}}, "log10_chance_that_a_colliding_molecule_reacts_before_it_leaves": {"rev-vdW-DF2": [-3.3, -3.9, -4.2], "optB88-vdW": [-3.7], "HSE06-D3(BJ)": [-0.9, -1.9, -2.7], "ωB97M-V": [-3.3, -3.9, -4.3, -4.6]}, "log10_rate_per_site_per_second_if_it_were_the_only_reaction": {"rev-vdW-DF2": [1.0, 0.5, 0.1], "optB88-vdW": [2.7, 0.6], "HSE06-D3(BJ)": [2.4], "ωB97M-V": [1.2, 0.5, 0.0, -0.3]}}, {"equation": "ethanedithiol → C₂H₅S₂* + H*, by S–H scission", "note": "By r²SCAN+rVV10 at 150 °C its product mostly falls back, so its rate rests on the assumed further step, and would be higher if that is quicker.", "vibrations": "calculated and estimated", "over_its_transition_state_from_the_bound_molecule": {"log10_prefactor_per_second_at_250_C": 11.4, "log10_rate_constant_per_second": {"r²SCAN+rVV10": [3.8, 5.2, 6.2, 6.9], "rev-vdW-DF2": [4.0, 5.5, 6.4, 7.1], "optB88-vdW": [3.4, 4.9, 6.0, 6.7], "HSE06-D3(BJ)": [3.7, 5.2, 6.2, 6.9], "ωB97M-V": [2.4, 4.1, 5.3, 6.1], "spread": [1.6, 1.4, 1.0]}}, "log10_rate_per_site_per_second_if_it_were_the_only_reaction": {"r²SCAN+rVV10": [-6.4, -8.1, -9.3, -10.2], "rev-vdW-DF2": [-6.7, -8.4, -9.6, -10.4], "optB88-vdW": [-5.5, -7.4, -8.7, -9.7], "HSE06-D3(BJ)": [-5.3, -7.3, -8.6, -9.6], "ωB97M-V": [-6.7, -8.4, -9.5, -10.4], "spread": [1.4, 1.0, 0.8]}}]}, "run_times": ["placing of the adsorbate's starts, by geometry alone: 3 s on 4 vCPUs (AMD EPYC).", "relaxations with a learned potential, and not DFT, 2 runs (121 atoms): 2 to 41 s each on one shared H100.", "anneals by molecular dynamics, and relaxations with a learned potential, and not DFT, 3 runs (118 to 121 atoms): 25 to 58 s each on one shared H100.", "search for poses with the learned potential PET-MAD-S 1.6.0 and D3 (121 atoms): 1,809 s on 16 vCPUs (AMD EPYC).", "r²SCAN+rVV10 relaxation, with the learned potential PET-MAD choosing the steps, 11 runs (111 to 121 atoms): 35 to 209 s each on 16 vCPUs (AMD EPYC, Intel Xeon).", "r²SCAN+rVV10 single point, with a search for lower electronic states, 12 runs (111 to 121 atoms): 37 to 142 s each on 16 vCPUs (AMD EPYC, Intel Xeon).", "r²SCAN+rVV10 relaxation of a molecule in the DFT code, with the learned potential PET-MAD choosing the steps, 2 runs (3 to 10 atoms): 20 to 35 s each on 8 vCPUs (AMD EPYC, Intel Xeon).", "r²SCAN+rVV10 single point of a molecule in the DFT code, with a search for lower electronic states, 2 runs (3 to 10 atoms): 16 to 22 s each on 8 vCPUs (AMD EPYC, Intel Xeon).", "search for the step's paths with the learned potential PET-MAD and D3(BJ), 2 runs (121 atoms): 5,661 to 6,160 s each on 16 vCPUs (AMD EPYC).", "first guesses at the step's saddles with the learned potential PET-MAD and D3(BJ), 2 runs (121 atoms): 323 to 354 s each on 16 vCPUs (Intel Xeon).", "searches for saddles and their ends with a learned potential, and not DFT, 6 runs (121 atoms): 21 to 467 s each on one shared H100.", "turning groups about their bonds, with no energies, 2 runs: 3 to 5 s each on 4 vCPUs (AMD EPYC).", "checks of the proposed structures with the learned potential PET-MAD and D3(BJ), 2 runs (121 atoms): 243 to 317 s each on 8 vCPUs (AMD EPYC).", "r²SCAN+rVV10 search for saddles and their ends in the DFT code, with the learned potential PET-MAD choosing the steps, 2 runs (121 atoms): 405 to 707 s each on 32 vCPUs (AMD EPYC, Intel Xeon).", "rev-vdW-DF2 single point of a molecule in the DFT code, with a search for lower electronic states, 2 runs (3 to 10 atoms): 14 to 18 s each on 8 vCPUs (AMD EPYC, Intel Xeon).", "optB88-vdW single point of a molecule in the DFT code, with a search for lower electronic states, 2 runs (3 to 10 atoms): 14 to 17 s each on 8 vCPUs (AMD EPYC, Intel Xeon).", "HSE06-D3(BJ) single point of a molecule in the DFT code, with a search for lower electronic states, 2 runs (3 to 10 atoms): 15 to 21 s each on 8 vCPUs (AMD EPYC, Intel Xeon).", "ωB97M-V single point of a molecule in the DFT code, with a search for lower electronic states, 2 runs (3 to 10 atoms): 44 to 52 s each on 8 vCPUs (AMD EPYC, Intel Xeon).", "rev-vdW-DF2 single point, with a search for lower electronic states, 2 runs (111 to 121 atoms): 30 to 106 s each on 16 vCPUs (AMD EPYC, Intel Xeon).", "optB88-vdW single point, with a search for lower electronic states, 2 runs (111 to 121 atoms): 39 to 184 s each on 16 vCPUs (AMD EPYC, Intel Xeon).", "HSE06-D3(BJ) single point, with a search for lower electronic states (111 atoms): 14 s on one H200.", "ωB97M-V single point, with a search for lower electronic states (111 atoms): 23 s on one H200.", "rev-vdW-DF2 single points on 4 structures in the DFT code, with a search for lower electronic states (121 atoms): 179 s on 16 vCPUs (AMD EPYC).", "optB88-vdW single points on 4 structures in the DFT code, with a search for lower electronic states (121 atoms): 159 s on 16 vCPUs (AMD EPYC).", "HSE06-D3(BJ) single points on 4 structures in the DFT code, with a search for lower electronic states (121 atoms): 627 s on 16 vCPUs (AMD EPYC).", "ωB97M-V single points on 4 structures in the DFT code, with a search for lower electronic states (121 atoms): 4,012 s on 16 vCPUs (Intel Xeon).", "rev-vdW-DF2 single points on 3 structures in the DFT code, with a search for lower electronic states (121 atoms): 121 s on 16 vCPUs (AMD EPYC).", "optB88-vdW single points on 3 structures in the DFT code, with a search for lower electronic states (121 atoms): 347 s on 16 vCPUs (Intel Xeon).", "HSE06-D3(BJ) single points on 3 structures in the DFT code, with a search for lower electronic states (121 atoms): 1,661 s on 16 vCPUs (Intel Xeon).", "ωB97M-V single points on 3 structures in the DFT code, with a search for lower electronic states (121 atoms): 5,030 s on 16 vCPUs (Intel Xeon).", "r²SCAN+rVV10 force constants by finite differences in the DFT code, 7 runs (111 to 121 atoms): 87 to 1,513 s each on 16 vCPUs (AMD EPYC, Intel Xeon).", "r²SCAN+rVV10 force constants by finite differences in the DFT code, 2 runs (3 to 10 atoms): 77 to 238 s each on 8 vCPUs (AMD EPYC, Intel Xeon).", "HSE06-D3(BJ) single point, with a search for lower electronic states (121 atoms): 231 s on 16 vCPUs (Intel Xeon).", "ωB97M-V single point, with a search for lower electronic states (121 atoms): 531 s on 16 vCPUs (AMD EPYC)."]}